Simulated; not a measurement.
{"formula": "LaIn2S4", "space_group": "Cmcm", "property": "relaxed structure and formation energy", "method": {"name": "r²SCAN", "program": "dft", "known_error": "On compounds other than oxides and halides in our tests, it missed measured formation enthalpies by 0.06 eV per atom and volumes by 1.6% on average. Its competing phases and elements may have used any of our builds. Put on one zero, their energies agreed within 0.13 meV per atom in nine of ten, but about one magnetic run in fifty ended in another state."}, "notes": ["A learned potential took the relaxation's first steps, and DFT finished it. No distortion of lower symmetry was looked for, except any that an order of spins or orbitals brings, so the crystal may be unstable against one.", "The hull is built from a list of measured and predicted phases of these elements, in the same method. Most of those were relaxed by a learned potential and then loosely by DFT, which in a few left the potential's cell as it was.", "The states at the Fermi level are averaged over about 0.1 eV.", "A label such as S1 counts that element's sites, in the structure's order.", "Our list of phases has no other structure of this formula, so none was compared."], "structure": {"cell": {"a": 3.962, "b": 12.697, "c": 12.954}, "sites": [["La", "4c", 0, 0.1126, 0.25], ["In", "8f", 0, 0.3692, 0.0634], ["S", "4a", 0, 0, 0], ["S", "4c", 0, 0.4471, 0.25], ["S", "8f", 0, 0.2772, 0.6174]], "relaxed_in": "r²SCAN", "before_relaxation": {"source": "a calculated one from the Alexandria database", "space_group": "Cmcm", "cell": {"a": 3.972, "b": 12.83, "c": 13.012}, "sites": [["La", "4c", 0, 0.1138, 0.25], ["In", "8f", 0, 0.3694, 0.0639], ["S", "4a", 0, 0, 0], ["S", "4c", 0, 0.4512, 0.25], ["S", "8f", 0, 0.2775, 0.6183]]}}, "values": {"formation_energy_eV_per_atom": -1.3, "energy_above_hull_meV_per_atom": 83, "cohesive_energy_eV_per_atom": 4.24, "band_gap_eV": 0.0, "states_at_fermi_level_per_eV_per_atom": 0.24, "unenhanced_sommerfeld_coefficient_mJ_per_K2_per_mol_of_atoms": 0.57, "density_g_per_cm3": 5.06, "volume_Å3_per_atom": 23.28, "magnetic_order": "none", "dimensions_of_bonding": 3, "is_polar": false, "nearest_neighbours_Å": {"In–S": 2.61, "La–S": 2.89}, "neighbours": {"La": "8 S (2 at 2.89, 4 at 2.97 and 2 at 3.54 Å) [1 more S at 4.25 Å]", "In": "6 S at 2.61 to 2.80 Å [InS₆ octahedron, angles 86 to 94°]", "S1": "4 In at 2.71 Å and 2 La at 3.54 Å", "S2": "2 In at 2.61 Å (135° apart) and 2 La at 2.89 Å", "S3": "3 In (1 at 2.62 and 2 at 2.80 Å) and 2 La at 2.97 Å"}, "shortest_distances_of_other_pairs_Å": {"In–In": 3.71, "La–La": 3.96}, "lowest_mixture_of_other_formulas": [{"formula": "La3In5S12", "space_group": "Ia-3d", "share_of_atoms": 0.476, "formation_energy_eV_per_atom": -1.434, "structure_is_from": "Alexandria"}, {"formula": "InS", "space_group": "P6_3/mmc", "share_of_atoms": 0.286, "formation_energy_eV_per_atom": -0.707, "structure_is_by_analogy": true}, {"formula": "La3InS6", "space_group": "P2_12_12", "share_of_atoms": 0.238, "formation_energy_eV_per_atom": -2.094, "structure_is_from": "the Materials Project"}], "energy_above_that_mixture_meV_per_atom": 83}, "notes_on_the_results": {"notes": ["Through its 8 S, La shares faces with 2 La, edges with 10 In, and corners with 2 La and 4 In. Through its 6 S, In shares edges with 5 La and 5 In, and corners with 2 La and 3 In (In–S–In 135 to 180°).", "The formation energy is relative to double hcp La, tetragonal In and orthorhombic S₈.", "The InS in the mixture lies 5 meV per atom below a measured form, which is in space group Pnnm (COD 1540925).", "No lower state came from starting with parallel spins.", "Its electrons could fill whole bands, but these overlap the next by at least 0.77 eV."]}, "run_times": {"relaxation_and_ground_state": ["The learned potential PET-MAD, first guess at the structure, which DFT may not use (14 atoms): 18 s on 4 vCPUs (AMD EPYC).", "r²SCAN single point, 4 runs (14 atoms): from 11 s (96 k-points, light settings) to 18 s (96 k-points, spin-polarised, light settings) on 4 vCPUs (AMD EPYC), summing to 60 s.", "r²SCAN single point (14 atoms, 324 k-points): 11 s on 16 vCPUs (AMD EPYC).", "r²SCAN relaxation, 2 runs (14 atoms, 5 steps): 18 s (180 k-points) and 19 s (324 k-points) on 16 vCPUs (AMD EPYC).", "r²SCAN single point with band energies (14 atoms, 180 k-points, bands at 124 k-points): 19 s on 16 vCPUs (AMD EPYC).", "Together these used 23 vCPU-minutes."]}}